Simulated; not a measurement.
{"material": "amorphous Ge₂₅As₁₄Te₃₃Se₂₈", "nominal_atomic_percent": {"As": 14.0, "Ge": 25.0, "Se": 28.0, "Te": 33.0}, "how_its_cells_were_made": "A learned potential (a NEP) cooled 6 melts of about 100 atoms (starting temperature 1200 K) at 0.7 K/ps, under 0.3 GPa, and another, PET-MAD, annealed them. VASP, in r²SCAN+rVV10 without spin, then relaxed each glass's atoms and volume at 0 K. The melts were cooled under a load, which was chosen to bring six trial glasses near their measured densities. So fast a quench leaves more disorder than a real glass has, and the composition may really crystallise or unmix.", "cell": "Number 3 of 6. One cell's values scatter about the glass's.", "atoms_in_the_cell": {"As": 14, "Ge": 25, "Se": 28, "Te": 33}, "structure": {"method": "A learned potential's quench, last relaxed in r²SCAN+rVV10 by our DFT code.", "cubic_cell_side_angstrom": 14.675, "positions_angstrom": {"As": [[7.33, 5.06, 0.89], [13.29, 6.65, 10.0], [14.42, 9.42, 1.98], [2.1, 1.23, 11.64], [4.6, 2.23, 1.88], [7.66, 12.92, 7.56], [8.96, 11.72, 1.73], [11.02, 3.17, 0.87], [1.35, 11.52, 12.71], [7.69, 1.44, 13.97], [4.96, 8.5, 4.65], [3.59, 3.35, 3.87], [13.24, 11.47, 9.83], [4.84, 10.67, 5.84]], "Ge": [[0.66, 2.04, 6.63], [10.7, 13.89, 14.26], [2.85, 4.63, 11.38], [6.27, 8.42, 1.14], [12.54, 13.28, 6.69], [11.27, 3.71, 8.6], [4.46, 12.84, 12.43], [6.86, 10.6, 7.33], [1.34, 11.67, 6.73], [0.18, 3.96, 13.92], [5.75, 5.74, 9.36], [0.7, 8.02, 5.37], [9.76, 5.1, 5.6], [7.51, 11.42, 14.34], [7.53, 14.53, 11.82], [8.06, 3.06, 10.72], [13.85, 2.69, 3.48], [1.97, 5.87, 8.17], [7.44, 8.01, 4.69], [12.75, 5.53, 7.82], [6.02, 0.65, 5.07], [0.71, 5.91, 2.27], [12.91, 10.16, 13.19], [8.72, 13.16, 5.31], [11.02, 0.03, 10.62]], "Se": [[0.38, 7.52, 0.57], [6.32, 3.49, 9.04], [7.43, 5.75, 5.49], [10.94, 12.51, 4.9], [2.24, 6.8, 3.81], [10.03, 1.46, 13.32], [8.71, 0.71, 9.8], [13.77, 10.95, 6.9], [1.66, 4.03, 1.14], [5.68, 12.94, 14.47], [4.88, 2.65, 5.74], [5.56, 13.92, 6.95], [0.93, 5.62, 12.39], [8.39, 0.83, 4.95], [12.39, 10.19, 0.83], [6.85, 9.23, 13.65], [5.58, 13.75, 10.58], [3.63, 2.79, 12.62], [4.48, 6.34, 11.31], [11.17, 6.81, 6.57], [9.65, 3.18, 6.97], [0.31, 9.32, 12.44], [3.48, 10.75, 11.85], [13.39, 5.08, 3.32], [12.77, 12.32, 12.17], [9.05, 14.08, 1.39], [2.75, 14.27, 13.32], [2.12, 3.76, 9.29]], "Te": [[12.46, 4.92, 14.29], [12.71, 1.7, 9.28], [13.06, 8.23, 3.92], [12.85, 1.84, 5.72], [7.82, 7.32, 9.66], [1.57, 14.17, 7.65], [4.99, 6.19, 0.99], [7.13, 2.94, 2.36], [10.97, 12.46, 8.85], [10.05, 4.85, 10.57], [2.07, 11.96, 4.26], [3.24, 10.28, 7.89], [0.28, 13.55, 10.03], [10.97, 8.64, 12.42], [0.89, 7.87, 9.43], [0.24, 5.35, 6.25], [9.05, 12.35, 12.38], [10.02, 4.53, 3.03], [6.34, 9.66, 9.72], [5.01, 14.53, 2.81], [14.14, 12.59, 3.48], [0.46, 13.68, 1.13], [6.99, 3.86, 13.19], [4.57, 9.88, 2.4], [11.53, 8.61, 9.74], [8.89, 9.4, 6.34], [2.02, 11.43, 0.59], [8.56, 8.23, 2.35], [12.62, 1.26, 1.61], [14.55, 1.53, 13.08], [1.59, 1.56, 4.05], [7.18, 11.82, 3.66], [4.34, 6.35, 7.2]]}}, "density": {"method": "The volume that VASP's r²SCAN+rVV10 gave after the learned potential's quench.", "known_error": "It was about 4% under the measured density in 32 chalcogenide glasses and films.", "g_per_cm3": 4.88}, "thermal_conductivity": {"method": "Calculated by the harmonic theory of Allen and Feldman, in r²SCAN+rVV10 without spin, by our plane-wave PAW DFT code. That relaxed the cell's atoms again at its volume, to 0.003 eV/Å, and found its force constants by perturbation theory, at 300 eV and Γ. They were interpolated to 4×4×4 wavevectors, with the long-ranged forces of the Born charges. A mode's diffusivity sums its couplings to the others by the heat flux, and we gave that sum's delta function a Gaussian's standard deviation of 0.34 meV, which is four spacings of the lower half of the modes. The modes have Bose–Einstein statistics, and the structure is frozen at every temperature. Anharmonicity, the long free paths of sound waves, any electrons' heat and a film's interfaces are left out.", "known_error": "It usually reads low, and it failed its check on changes. For about 35 chalcogenide glasses and films at room temperature, it gave a median of about 0.75 of the measured value, and 0.6 to 1.15 for eight in ten. Most bulk selenides read about 0.7, as did Ge₂Sb₂Te₅, the best-measured film, while one laboratory's films and two Te-rich glasses mostly read high. It followed the changes among bulk Ge–Ga–Se glasses, but among like tellurides it did worse than assuming none. Other temperatures are unchecked, and many such glasses soften or crystallise below 600 K.", "at_300_k_w_per_m_k": 0.138, "along_x_y_and_z_at_300_k_w_per_m_k": [0.132, 0.142, 0.141], "by_temperature_w_per_m_k": {"100 K": 0.127, "150 K": 0.134, "200 K": 0.136, "250 K": 0.138, "300 K": 0.138, "400 K": 0.139, "500 K": 0.14, "600 K": 0.14}}, "dielectric_response": {"method": "Perturbation theory in r²SCAN+rVV10 by our DFT code, on one shifted k-point, with the ions' part from the harmonic modes at Γ. One soft mode can dominate that part in a cell.", "known_error": "These weren't checked against measurements, and defect levels in a quenched cell's gap can inflate them. In 99 chalcogenide cells the electronic constant was a median 6% above that of a method in VASP, and the static one 9%.", "electronic_dielectric_constant": 11.4, "static_dielectric_constant": 16.9, "mean_born_charges_e": {"As": 1.17, "Ge": 2.26, "Se": -1.61, "Te": -0.85}}, "run_times": ["r²SCAN+rVV10 relaxation, perturbation theory with a field and Allen–Feldman sums in our DFT code (100 atoms): 1,364 s on 16 vCPUs (AMD EPYC)."]}